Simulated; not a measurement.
{"formula": "Yb5Ru2O12", "space_group": "C2/m", "property": "relaxed structure and formation energy", "method": {"name": "r²SCAN", "program": "our DFT code", "known_error": "On oxides and halides in our tests, it missed measured formation enthalpies by 0.07 eV per atom and volumes by 1% on average. Its competing phases and elements may have used any of our builds. Put on one zero, their energies agreed within 0.13 meV per atom in nine of ten, but about one magnetic run in fifty ended in another state."}, "notes": ["The values with spin–orbit coupling rest on a further run, with no atom moved and the spins started along c. All the others leave it out. In our tests on six compounds, our DFT code and VASP differed by 0.01 eV per atom on average in the coupling's effect on the formation energy.", "The hull is built from a list of measured and predicted phases of these elements, in the same method. Most of those were relaxed by a learned potential and then loosely by DFT, which in a few left the potential's cell as it was.", "In our tests the cohesive energies of 22 transition metals missed by 0.4 eV per atom on average, and a compound carries its elements' errors in proportion.", "A label such as Yb1 counts that element's sites, in the structure's order.", "The formation energy is relative to fcc Yb, hcp Ru and O₂ molecules.", "Our list of phases has no other structure of this formula, so none was compared.", "r²SCAN binds trivalent Yb too weakly, by about 0.6 eV for each Yb atom beyond its usual error, and divalent YbCl₂ by 0.4, in our tests against measurement. It also puts Yb's filled 4f levels too high, which narrows the gap of a compound of divalent Yb or closes it.", "Beside the open 4f shell of trivalent Ce, Eu or Yb, the gap in r²SCAN usually opens at the 4f levels, and was 4 to 8 times too narrow in our tests on five oxides.", "The magnetic orders were compared without spin–orbit coupling, which is strong on Ru, and can change which is lowest.", "r²SCAN can choose the wrong magnetic order, or give one to a crystal that really has none."], "structure": {"cell": {"a": 12.145, "b": 5.702, "c": 7.242, "beta": 107.61}, "sites": [["Yb", "2a", 0, 0, 0], ["Yb", "4i", 0.3029, 0, 0.1395], ["Yb", "4i", 0.3115, 0, 0.6731], ["Ru", "4h", 0, 0.2357, 0.5], ["O", "4i", 0.0005, 0, 0.304], ["O", "4i", 0.4992, 0, 0.3128], ["O", "8j", 0.1532, 0.2508, 0.0736], ["O", "8j", 0.1654, 0.2598, 0.5841]], "relaxed_in": "r²SCAN", "before_relaxation": {"source": "a guess, made by putting other elements into another crystal's structure, and relaxing or resizing it with learned potentials", "space_group": "C2/m", "cell": {"a": 12.121, "b": 5.715, "c": 7.197, "beta": 107.42}, "sites": [["Yb", "2a", 0, 0, 0], ["Yb", "4i", 0.3023, 0, 0.1387], ["Yb", "4i", 0.3115, 0, 0.6738], ["Ru", "4h", 0, 0.2394, 0.5], ["O", "4i", 0.0013, 0, 0.3061], ["O", "4i", 0.4991, 0, 0.3091], ["O", "8j", 0.1527, 0.251, 0.073], ["O", "8j", 0.1654, 0.2609, 0.585]]}}, "values": {"formation_energy_eV_per_atom": -2.721, "energy_above_hull_meV_per_atom": 0, "cohesive_energy_eV_per_atom": 5.71, "band_gap_eV": 0.43, "gap_is_direct": false, "least_direct_gap_eV": 0.47, "density_g_per_cm3": 8.75, "volume_Å3_per_atom": 12.58, "magnetic_order": "ferrimagnetic", "kind_of_order_is_decided_in_this_method": true, "net_moment_μB_per_formula_unit": 0.0, "formation_energy_with_spin_orbit_eV_per_atom": -2.752, "band_gap_with_spin_orbit_eV": 0.41, "dimensions_of_bonding": 3, "is_polar": false, "nearest_neighbours_Å": {"Ru–O": 1.92, "Yb–O": 2.2}, "neighbours": {"Yb1": "6 O (2 at 2.20 and 4 at 2.28 Å) [YbO₆ octahedron, angles 78 to 102°]", "Yb2 and Yb3": "7 O at 2.25 to 2.40 Å", "Ru": "6 O (2 at 1.92, 2 at 1.96 and 2 at 2.02 Å) [RuO₆ octahedron, angles 84 to 93°]", "O1": "2 Ru at 1.96 Å (87° apart) and 1 Yb at 2.20 Å", "O2": "2 Ru at 2.02 Å (96° apart) and 2 Yb at 2.27 and 2.33 Å", "O3": "4 Yb (1 at 2.25, 1 at 2.26 and 2 at 2.28 Å)", "O4": "1 Ru at 1.92 Å and 3 Yb (1 at 2.25, 1 at 2.36 and 1 at 2.40 Å)"}, "shortest_distances_of_other_pairs_Å": {"Ru–Ru": 2.69, "Yb–Ru": 3.29, "Yb–Yb": 3.41}, "lowest_mixture_of_other_formulas": [{"formula": "Yb3RuO7", "space_group": "Cmcm", "share_of_atoms": 0.579, "formation_energy_eV_per_atom": -2.747, "structure_is_by_analogy": true}, {"formula": "Yb2Ru2O7", "space_group": "Fd-3m", "share_of_atoms": 0.289, "formation_energy_eV_per_atom": -2.269, "structure_is_from": "the Materials Project"}, {"formula": "Yb2O3", "space_group": "Ia-3", "share_of_atoms": 0.132, "formation_energy_eV_per_atom": -3.469, "structure_is_from": "the Materials Project"}], "energy_above_that_mixture_meV_per_atom": -17}, "notes_on_the_results": {"notes": ["DFT reaches this structure both by itself and after a learned potential has taken the relaxation's first steps. No distortion of lower symmetry was looked for, except any that an order of spins or orbitals brings, so the crystal may be unstable against one.", "Through its 6 O, Yb1 shares edges with 2 Yb, and corners with 8 Yb (Yb–O–Yb 122 to 125°) and 4 Ru. Through its 7 O, Yb2 shares edges with 7 Yb and 2 Ru, and corners with 3 Yb. Through its 7 O, Yb3 shares edges with 6 Yb and 2 Ru, and corners with 3 Yb and 2 Ru. Through its 6 O, Ru shares edges with 4 Yb and 2 Ru, and corners with 4 Yb.", "The relaxed crystal is itself among the listed phases, one built by analogy with a form of Tb₅Ru₂O₁₂.", "The band gap runs from the top of the valence bands at the zone-boundary point k = (0.5, 0.5, −0.5) in the spin of the positive moments to the bottom of the conduction bands at Γ in the other. The least direct gap within one spin lies at the zone-boundary point k = (0.5, 0.5, 0). Here k is in the reciprocal axes of the conventional cell.", "Spin–orbit coupling changes the gap by at most a third, and on average narrows the direct gaps by under a third of the least one, so the bands are taken not to be inverted by it."]}, "run_times": {"relaxation_and_ground_state": ["The learned potential PET-MAD, first guess at the structure, which DFT may not use (19 atoms): 17 s on 4 vCPUs (AMD EPYC).", "Our DFT code, r²SCAN single point, 3 runs (19 atoms): from 36 s (120 k-points, light settings) to 60 s (48 k-points, spin-polarised) on 4 vCPUs (Intel Xeon), summing to 2.3 min.", "Our DFT code, r²SCAN single point, 62 runs (spin-polarised): from 9 s (19 atoms, 120 k-points, light settings) to 5.4 min (38 atoms, 200 k-points) on 16 vCPUs, summing to 51 min.", "Our DFT code, r²SCAN relaxation, 4 runs (spin-polarised): from 52 s (19 atoms, 100 k-points, 5 steps) to 1.9 min (19 atoms, 200 k-points, 7 steps) on 16 vCPUs (Intel Xeon), summing to 5.5 min.", "Our DFT code, r²SCAN single point with band energies, 3 runs (19 atoms, spin-polarised): from 22 s (50 k-points, bands at 16 k-points) to 1.8 min (400 k-points, bands at 40 k-points) on 16 vCPUs (Intel Xeon), summing to 3.5 min.", "Our DFT code, r²SCAN+SOC single point with band energies, 2 runs (19 atoms, 50 k-points): 72 s (with a search for the band edges over many further k-points) and 78 s (bands at 16 k-points) on 16 vCPUs (Intel Xeon).", "Together these used 17 vCPU-hours."]}}